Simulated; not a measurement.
{"formula": "Tl4PbTe3", "space_group": "I4/mcm", "property": "an insulator's gap by self-consistent GW, with excitons in the screening", "method": {"name": "QSGW with the vertex, starting from the crystal as relaxed in r²SCAN+rVV10", "program": "VASP 6.6.1; our DFT code", "as_run": ["QSGW with the vertex, by VASP on top of our DFT code's G₀W₀, on the structure that r²SCAN+rVV10 relaxed in our DFT code, without spin–orbit coupling or phonons. Starting from HSE06, the levels and orbitals are iterated in both G and the screening, first plainly and then with the attraction between electrons and holes in the screening."], "by_quantity": ["band gap, least direct gap: QSGW with the vertex"], "in_general": "Quasiparticle self-consistent GW, with a vertex that adds the attraction between electrons and holes to its screening, and so removes most of plain QSGW's excess. A like method missed measured gaps by 0.3 eV on average over 101 crystals (Großmann and colleagues, 2025). Spin–orbit coupling and phonons, which both narrow gaps, are left out. Our DFT code calculates the first step and VASP the further cycles. Our own scripts extrapolate the first step in plane waves and k-points, add the cycles' change, corrected for their coarse mesh, and interpolate onto denser bands.", "caveats": ["The vertex's step is from 4 k-points, with 84 filled bands and 29 empty ones. The numerical error is about ±0.11 eV, its largest part from the vertex's bands and cycles."]}, "notes": ["QSGW with the vertex, by VASP on top of our DFT code's G₀W₀, on the structure that r²SCAN+rVV10 relaxed in our DFT code, without spin–orbit coupling or phonons. Starting from HSE06, the levels and orbitals are iterated in both G and the screening, first plainly and then with the attraction between electrons and holes in the screening.", "The attraction between electrons and holes makes the electrons screen more strongly, and that is what narrows the gap."], "caution": "Some of these results are doubtful; see the notes after them.", "values": {"band_gap_by_QSGW_with_the_vertex_in_eV": 0.8, "least_direct_gap_by_QSGW_with_the_vertex_in_eV": 0.8}, "structure": {"cell": {"a": 8.87, "c": 13.137}, "sites": [["Tl", "16l", 0.146, 0.646, 0.1605], ["Pb", "4c", 0, 0, 0], ["Te", "4a", 0, 0, 0.25], ["Te", "8h", 0.3356, 0.8356, 0]], "relaxed_in": "r²SCAN+rVV10", "starting_structure": "a measured one from the Crystallography Open Database"}, "notes_on_the_results": {"notes": ["Band gap by QSGW with the vertex: 0.80 eV, direct, at Γ.", "Between the two edge states HSE06 gives a gap of 0.37 eV, one step of GW from it gives 0.60, QSGW gives 0.85 and QSGW with the vertex gives 0.80.", "Spin–orbit coupling on Pb, Te and Tl can narrow the gap by tenths of an eV or more where their p or d states form a band edge, above all a degenerate one. It leaves r²SCAN with a least direct gap of 0.09 eV, too narrow to rule out an inversion of the bands, so its effect isn't estimated."], "on_the_method": {"caveats": ["Spin–orbit coupling on Pb, Te and Tl can narrow the gap by tenths of an eV or more where their p or d states form a band edge, above all a degenerate one. It leaves r²SCAN with a least direct gap of 0.09 eV, too narrow to rule out an inversion of the bands, so its effect isn't estimated."], "uncertainty_of_the_calculation": {"band gap": "0.11 eV"}}}, "run_times": {"this_calculation": ["Our DFT code, G₀W₀@HSE06 quasiparticle energies with their ground state, 3 runs (16 atoms): from 44 s (1 k-point, 1,416 bands, 105 eV screening cutoff) to 87 s (16 k-points, 1,287 bands, 100 eV screening cutoff) on 16 vCPUs (AMD EPYC), summing to 3.0 min.", "Our DFT code, G₀W₀@HSE06 quasiparticle energies with their ground state, 2 runs (16 atoms): 1.9 min (3×3×3 k-mesh, 1,287 bands, 100 eV screening cutoff) and 3.2 min (1 k-point, 5,073 bands, 260 eV screening cutoff) on 60 vCPUs.", "Our DFT code, G₀W₀@HSE06 quasiparticle energies with their ground state (16 atoms, 1 k-point, 1,287 bands, 100 eV screening cutoff): 47 s on 4 vCPUs (Intel Xeon).", "Our DFT code, r²SCAN+rVV10 single point with band energies (16 atoms, 75 k-points, bands at 7 k-points): 7 s on 16 vCPUs (AMD EPYC).", "Our DFT code, r²SCAN single point, 2 runs (16 atoms): 7 s (16 k-points) and 11 s (75 k-points) on 4 vCPUs (AMD EPYC).", "Our DFT code, r²SCAN single point with band energies (16 atoms, 75 k-points, bands at 34 k-points): 10 s on 16 vCPUs (AMD EPYC).", "Our DFT code, r²SCAN single point with band energies, 3 runs (16 atoms): from 11 s (3×3×3 k-mesh, bands at 7 k-points) to 20 s (75 k-points, bands at 3 k-points) on 4 vCPUs, summing to 43 s.", "Our DFT code, r²SCAN+SOC single point with band energies, 2 runs (16 atoms, 3×3×3 k-mesh): 16 s (bands at 7 k-points) and 24 s (with a search for the band edges over many further k-points) on 16 vCPUs (AMD EPYC)."]}}